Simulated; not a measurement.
{"title": "Sb in place of Si, by its depth in Si(001)-2×1, with its top layer of Sb", "sort": "surface segregation", "process": "epitaxy on Si from the vapour, or its doping, pretreatment or contamination", "equation": "Sb (deep) + Si (shallow) → Sb (shallow) + Si (deep)", "surface": "Si(001)-2×1, with its top layer of Sb: rows of dimers, eight to a cell. It is clean.", "series": [{"series": "surface segregation, as the dopant changes (crystal: Si; face: (001)-2×1; cover: none; top layers: with its top layer of Sb; where the dopant replaces only Si, whose outermost layer is the buried second one)", "what_changes": "the dopant", "here": "Sb"}, {"series": "surface segregation, as the top layers change (dopant: Sb; crystal: Si; face: (001)-2×1; cover: none)", "what_changes": "the top layers", "here": "with its top layer of Sb, where the dopant replaces only Si, whose outermost layer is the buried second one"}], "method": {"slab": "The slab has 14 atomic layers, and was built at the bulk's r²SCAN+rVV10 lattice constants. Its lowest two layers are held, as is the underside's ending of H. The top's reconstruction and cover were chosen, and weren't tested against others. The dopant was relaxed from the lattice's sites. No other form, such as an interstitial, was searched for. For this record DFT relaxed all but the 64 held atoms of the slab's 256 (Si₂₀₇Sb₁₇H₃₂), in a periodic cell of 15.37 by 15.37 Å at 90° (2.36 nm²) that is 32.5 Å high.", "dft": "Plane-wave PAW DFT in our DFT code, with a cutoff of 510 eV (around which the plane waves fade out), the single k-point (0.25, 0.25), Gaussian smearing of 0.02 eV and a dipole correction. Structures were converged on r²SCAN+rVV10's own forces, to 0.03 eV/Å unless a doubt says otherwise, by our optimiser, in which a learned potential only chooses the next point. Each energy is then a single point with a search for lower electronic states, magnetic ones included. The values in HSE06-D3(BJ), rev-vdW-DF2 and RPBE are such single points on r²SCAN+rVV10's structures, and not those methods' own minima or saddles. RPBE has no dispersion term, so can put a state that dispersion binds, as it does a large adsorbed molecule, far too high.", "search": "Each slab was relaxed by DFT from the built lattice, with no search for rebuilt forms, so a lower form may exist.", "warnings": "The optimiser's points go through the program's interface for dynamics, which can warn of a trajectory's energy whenever the search jumps to an unrelated structure. A real change of electronic state at a given structure shows against its single point, and is then listed as a doubt."}, "known_errors": ["This sort of step missed our check against measurements. Against 6 measured segregation enthalpies on Si(001) and Ge(001), r²SCAN+rVV10 was off by 0.29 eV on average (53% of their mean size), and too low in 4. On the same structures the error was 0.30 eV (53%) in HSE06-D3(BJ), 0.26 eV (47%) in rev-vdW-DF2, 0.28 eV (51%) in RPBE. Of 9 differences over 0.3 eV between those cases, r²SCAN+rVV10 had the right sign in 8, and was off by 0.39 eV (72%) on average. The references are all one laboratory's, from growth that may not have reached equilibrium, and no compound was checked.", "On our structures, mostly of non-metals, VASP's single points repeated 133 of r²SCAN+rVV10's barriers to 0.008 eV on average (1% of their mean size), and 159 reaction energies to 0.012 eV (1%). A finer k-mesh moved such values by under 0.01 eV on average (under 1%), and by 0.17 eV at most.", "Segregation energies can depend more on the k-mesh than that average, where the dopant gives a carrier. A dopant can also give its carrier to the surface's own states, and its energy then needn't have levelled off by the deep reference's layer.", "Energies are electronic ones, extrapolated to no smearing, with no zero-point, thermal or entropy terms and no spin–orbit coupling. They hold for this slab and coverage, and the slab's size wasn't varied for this case."], "doubts": ["Some of these results are doubtful; see the notes after them."], "values": [{"quantity": "segregation energy to the second atomic layer", "definition": "The neutral slab's energy with the Sb atom there, less that with it in the ninth atomic layer, so it's negative where the shallower site is favoured. There is one Sb atom to 236 Å² of the face, so neither state is the dilute bulk's.", "eV": {"r²SCAN+rVV10": -0.2, "HSE06-D3(BJ)": -0.17, "rev-vdW-DF2": -0.24, "RPBE": -0.23}, "agreement": "The slab's 3 methods with dispersion agree on the sign, and span 0.07 eV, or 35% of r²SCAN+rVV10's value. RPBE, without dispersion, has the same sign as r²SCAN+rVV10."}, {"quantity": "segregation energy to the third atomic layer (between the dimer rows)", "definition": "As for the value before, at this site.", "eV": {"r²SCAN+rVV10": -0.04, "HSE06-D3(BJ)": -0.02, "rev-vdW-DF2": -0.06, "RPBE": -0.06}, "agreement": "The slab's 3 methods with dispersion agree on the sign, and span 0.04 eV. RPBE, without dispersion, has the same sign as r²SCAN+rVV10."}, {"quantity": "segregation energy to the third atomic layer (under a dimer row)", "definition": "As for the value before, at this site.", "eV": {"r²SCAN+rVV10": 0.14, "HSE06-D3(BJ)": 0.17, "rev-vdW-DF2": 0.12, "RPBE": 0.12}, "agreement": "The slab's 3 methods with dispersion agree on the sign, and span 0.05 eV, or 36% of r²SCAN+rVV10's value. RPBE, without dispersion, has the same sign as r²SCAN+rVV10."}, {"quantity": "segregation energy to the fourth atomic layer (between the dimer rows)", "definition": "As for the value before, at this site.", "eV": {"r²SCAN+rVV10": -0.06, "HSE06-D3(BJ)": -0.05, "rev-vdW-DF2": -0.07, "RPBE": -0.07}, "agreement": "The slab's 3 methods with dispersion agree on the sign, and span 0.02 eV. RPBE, without dispersion, has the same sign as r²SCAN+rVV10."}, {"quantity": "segregation energy to the fourth atomic layer (under a dimer row)", "definition": "As for the value before, at this site.", "eV": {"r²SCAN+rVV10": 0.09, "HSE06-D3(BJ)": 0.09, "rev-vdW-DF2": 0.08, "RPBE": 0.08}, "agreement": "The slab's 3 methods with dispersion agree on the sign, and span 0.01 eV. RPBE, without dispersion, has the same sign as r²SCAN+rVV10."}, {"quantity": "segregation energy to the sixth atomic layer", "definition": "As for the value before, at this site.", "eV": {"r²SCAN+rVV10": -0.01, "HSE06-D3(BJ)": -0.01, "rev-vdW-DF2": -0.01, "RPBE": -0.01}, "agreement": "The slab's 3 methods with dispersion agree on the sign, and span 0.00 eV."}], "notes": ["HSE06-D3(BJ)'s values are less sure, since the program warned of the state “Sb in the third atomic layer (between the dimer rows)”, the state “Sb in the third atomic layer (under a dimer row)”, the state “Sb in the fourth atomic layer (between the dimer rows)”, the state “Sb in the fourth atomic layer (under a dimer row)”, the state “Sb in the sixth atomic layer” and the state “Sb in the ninth atomic layer” (gap may close).", "In HSE06-D3(BJ) the atoms' moments differ much from r²SCAN+rVV10's in the state “Sb in the third atomic layer (between the dimer rows)”, the state “Sb in the third atomic layer (under a dimer row)”, the state “Sb in the fourth atomic layer (between the dimer rows)” and the state “Sb in the fourth atomic layer (under a dimer row)”."], "states": {"about": "All of these are r²SCAN+rVV10's, unless a key names another method. An atom's number is its place in the cell, and a bonded neighbour is any atom within about 1.3 times the sum of the covalent radii, which at a saddle can be a mere contact. Bader's charges are left out where their basins were doubtful, and on a slab with covalent bonds between like atoms, where their signs can mislead. Löwdin's are on another scale, and are too positive by the electrons that their orbitals miss, as their mean shows. Atoms' moments are Hirshfeld's. A slab's gap and edges are those of the whole thin slab at its k-points, surface states and underside included, so they aren't the material's own. Those points omit Γ, so they can overstate even the slab's gap, and serve only to compare states. The dipole is the whole cell's, and is positive where its positive end is on top.", "each": [{"state": "Sb in the second atomic layer", "formula": "Si₂₀₇Sb₁₇H₃₂", "forms_relaxed_by_dft": 4, "bonded_neighbours_Å": {"Sb23": "Si39 2.58, Si38 2.66, Sb11 2.83, Sb7 2.85"}, "loewdin_charges_e": {"Sb23": 0.21, "mean of all atoms": 0.04}, "moments_muB": {"cell": 1.0, "Sb7": 0.15, "Si38": 0.13}, "gap_eV": {"r²SCAN+rVV10": 0.2, "HSE06-D3(BJ)": 0.35}, "band_edges_from_the_vacuum_eV": {"r²SCAN+rVV10": {"highest_filled": -4.14, "lowest_empty": -3.94}, "HSE06-D3(BJ)": {"highest_filled": -4.1, "lowest_empty": -3.76}}, "dipole_e_Å": -0.09, "positions_Å": "Sb7 8.42 3.61 25.24; Sb11 8.36 7.88 25.20; Sb23 7.68 5.73 23.49; Si38 5.57 5.77 21.88; Si39 9.66 5.76 21.83"}, {"state": "Sb in the third atomic layer (between the dimer rows)", "formula": "Si₂₀₇Sb₁₇H₃₂", "forms_relaxed_by_dft": 2, "bonded_neighbours_Å": {"Sb38": "Si22 2.59, Si23 2.59, Si54 2.59, Si58 2.59"}, "loewdin_charges_e": {"Sb38": 0.33, "mean of all atoms": 0.04}, "gap_eV": {"r²SCAN+rVV10": 0.0, "HSE06-D3(BJ)": 0.08}, "dipole_e_Å": 0.15, "positions_Å": "Si22 3.53 5.77 23.43; Si23 8.00 5.76 23.43; Sb38 5.77 5.77 22.12; Si54 5.77 3.69 20.56; Si58 5.76 7.84 20.56"}, {"state": "Sb in the third atomic layer (under a dimer row)", "formula": "Si₂₀₇Sb₁₇H₃₂", "forms_relaxed_by_dft": 2, "bonded_neighbours_Å": {"Sb39": "Si59 2.54, Si55 2.54, Si23 2.54, Si24 2.54"}, "loewdin_charges_e": {"Sb39": 0.34, "mean of all atoms": 0.04}, "gap_eV": {"r²SCAN+rVV10": 0.0, "HSE06-D3(BJ)": 0.08}, "dipole_e_Å": 0.13, "positions_Å": "Si23 7.65 5.77 23.45; Si24 11.57 5.76 23.45; Sb39 9.61 5.77 21.83; Si55 9.61 3.68 20.37; Si59 9.61 7.85 20.37"}, {"state": "Sb in the fourth atomic layer (between the dimer rows)", "formula": "Si₂₀₇Sb₁₇H₃₂", "forms_relaxed_by_dft": 2, "bonded_neighbours_Å": {"Sb58": "Si74 2.58, Si75 2.58, Si42 2.58, Si38 2.58"}, "loewdin_charges_e": {"Sb58": 0.33, "mean of all atoms": 0.04}, "gap_eV": {"r²SCAN+rVV10": 0.0, "HSE06-D3(BJ)": 0.07}, "dipole_e_Å": 0.11, "positions_Å": "Si38 5.77 5.60 22.20; Si42 5.76 9.78 22.20; Sb58 5.76 7.69 20.68; Si74 3.73 7.69 19.09; Si75 7.80 7.68 19.09"}, {"state": "Sb in the fourth atomic layer (under a dimer row)", "formula": "Si₂₀₇Sb₁₇H₃₂", "forms_relaxed_by_dft": 2, "bonded_neighbours_Å": {"Sb59": "Si43 2.54, Si39 2.54, Si76 2.55, Si75 2.55"}, "loewdin_charges_e": {"Sb59": 0.34, "mean of all atoms": 0.04}, "gap_eV": {"r²SCAN+rVV10": 0.0, "HSE06-D3(BJ)": 0.07}, "dipole_e_Å": 0.11, "positions_Å": "Si39 9.61 5.59 21.95; Si43 9.61 9.78 21.95; Sb59 9.61 7.69 20.51; Si75 7.48 7.69 19.11; Si76 11.74 7.69 19.11"}, {"state": "Sb in the sixth atomic layer", "formula": "Si₂₀₇Sb₁₇H₃₂", "forms_relaxed_by_dft": 2, "bonded_neighbours_Å": {"Sb87": "Si102 2.55, Si71 2.56, Si75 2.56, Si103 2.57"}, "loewdin_charges_e": {"Sb87": 0.33, "mean of all atoms": 0.04}, "gap_eV": {"r²SCAN+rVV10": 0.0, "HSE06-D3(BJ)": 0.09}, "dipole_e_Å": -0.1, "positions_Å": "Si71 7.65 3.68 19.34; Si75 7.64 7.85 19.34; Sb87 7.66 5.77 17.86; Si102 5.60 5.77 16.35; Si103 9.77 5.76 16.40"}, {"state": "Sb in the ninth atomic layer", "formula": "Si₂₀₇Sb₁₇H₃₂", "forms_relaxed_by_dft": 2, "bonded_neighbours_Å": {"Sb139": "Si122 2.56, Si155 2.56, Si151 2.56, Si123 2.57"}, "loewdin_charges_e": {"Sb139": 0.33, "mean of all atoms": 0.04}, "gap_eV": {"r²SCAN+rVV10": 0.0, "HSE06-D3(BJ)": 0.08}, "dipole_e_Å": -0.3, "positions_Å": "Si122 5.60 7.69 15.24; Si123 9.78 7.68 15.29; Sb139 7.70 7.69 13.79; Si151 7.70 5.60 12.30; Si155 7.69 9.77 12.30"}]}, "notes_on_the_results": {"doubts": ["As DFT relaxed the state “Sb in the third atomic layer (under a dimer row)”, Sb8–Sb39 and Sb11–Sb39 parted."]}, "run_times": ["r²SCAN+rVV10 relaxation in our DFT code, with the learned potential PET-MAD choosing the steps, 11 runs (256 atoms): 895 to 3,308 s each on 16 vCPUs (AMD EPYC, Intel Xeon).", "r²SCAN+rVV10 single point in our DFT code, with a search for lower electronic states, 16 runs (256 atoms): 384 to 1,315 s each on 16 vCPUs (AMD EPYC, Intel Xeon, Intel Xeon 6975P-C).", "a run of our DFT code that needed more memory, 5 runs (256 atoms): 356 to 1,300 s each on 16 vCPUs (AMD EPYC, Intel Xeon).", "r²SCAN+rVV10 relaxation in our DFT code, with the learned potential PET-MAD choosing the steps, 5 runs (256 atoms): 465 to 837 s each on 32 vCPUs (AMD EPYC, Intel Xeon).", "rev-vdW-DF2 single point in our DFT code, with a search for lower electronic states, 7 runs (256 atoms): 194 to 1,162 s each on 16 vCPUs (AMD EPYC, Intel Xeon).", "RPBE single point in our DFT code, with a search for lower electronic states, 7 runs (256 atoms): 181 to 2,657 s each on 16 vCPUs (Intel Xeon).", "HSE06-D3(BJ) single point in our DFT code, with a search for lower electronic states, 7 runs (256 atoms): 39 to 54 s each on one H100."]}